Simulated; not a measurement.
{"formula": "MgPdPt2O6", "space_group": "Cmmm", "property": "infrared spectrum", "method": {"name": "r²SCAN, from the harmonic vibrations at Γ and the Born charges", "program": "dft", "known_error": "In our tests of r²SCAN on 200 measured infrared and Raman lines of 41 crystals, half of the frequencies were within 1.6% and nine in ten within 7%, soft ones worst, but no intensity was compared with a measurement."}, "notes": ["By symmetry, the optical modes are 3Ag + 3B1g + B2g + 2B3g, seen in Raman spectra alone; 4B1u + 6B2u + 6B3u, seen in infrared spectra alone; and 2Au, seen in neither.", "Only a few kinds of bond are examined in naming a mode's motion, so it may also stretch others.", "The lines are at their harmonic, transverse frequencies. Stability away from Γ wasn't calculated. Intensities are areas, averaged over directions and for a mole of the formula as it's written. A relative one has the largest as 100, and is null where symmetry forbids the line. Brackets give the direction of the field that is absorbed. Only the main shares of the kinetic energy are given.", "The values leave out spin–orbit coupling."], "caution": "The crystal's structure or ground state is in some doubt; see the notes after the results.", "structure": {"cell": {"a": 7.079, "b": 9.92, "c": 3.17}, "sites": [["Mg", "2a", 0, 0, 0], ["Pd", "2b", 0.5, 0, 0], ["Pt", "4f", 0.25, 0.25, 0.5], ["O", "4j", 0, 0.1482, 0.5], ["O", "8p", 0.2125, 0.3723, 0]], "relaxed_in": "r²SCAN", "starting_structure": "a calculated one from the Open Quantum Materials Database"}, "values": {"infrared_active_lines": 16, "strongest_line_cm-1": 614, "its_intensity_km_per_mol": 1550, "total_intensity_km_per_mol": 4293, "highest_polar_longitudinal_frequency_cm-1": 737, "lines": [{"frequency_cm-1": 128, "symmetry": "Au", "relative_intensity": null, "raman_active": false, "kinetic_energy": "Pt 91%"}, {"frequency_cm-1": 145, "symmetry": "B3u (∥ a)", "relative_intensity": 6, "raman_active": false, "kinetic_energy": "Pt 55%, Mg 40%"}, {"frequency_cm-1": 155, "symmetry": "B2u (∥ b)", "relative_intensity": 5, "raman_active": false, "kinetic_energy": "Pt 65%"}, {"frequency_cm-1": 162, "symmetry": "B1u (∥ c)", "relative_intensity": 5, "raman_active": false, "kinetic_energy": "Pd 81%, Pt 16%"}, {"frequency_cm-1": 180, "symmetry": "B3u (∥ a)", "relative_intensity": 2, "raman_active": false, "kinetic_energy": "Mg 48%, Pt 38%"}, {"frequency_cm-1": 228, "symmetry": "B1u (∥ c)", "relative_intensity": 2, "raman_active": false, "kinetic_energy": "Mg 81%"}, {"frequency_cm-1": 238, "symmetry": "B3u (∥ a)", "relative_intensity": 0, "raman_active": false, "kinetic_energy": "Pd 57%, Pt 26%"}, {"frequency_cm-1": 262, "symmetry": "B2u (∥ b)", "relative_intensity": 3, "raman_active": false, "kinetic_energy": "Mg 36%, Pt 32%, Pd 28%"}, {"frequency_cm-1": 287, "symmetry": "B2u (∥ b)", "relative_intensity": 13, "raman_active": false, "kinetic_energy": "Mg 42%, Pd 35%, Pt 19%"}, {"frequency_cm-1": 303, "symmetry": "B1g", "relative_intensity": null, "raman_active": true, "kinetic_energy": "O 100%"}, {"frequency_cm-1": 320, "symmetry": "B3g", "relative_intensity": null, "raman_active": true, "kinetic_energy": "O 100%"}, {"frequency_cm-1": 379, "symmetry": "Ag", "relative_intensity": null, "raman_active": true, "kinetic_energy": "O 100%"}, {"frequency_cm-1": 413, "symmetry": "B1u (∥ c)", "relative_intensity": 13, "raman_active": false, "kinetic_energy": "O 84%"}, {"frequency_cm-1": 438, "symmetry": "B2u (∥ b)", "relative_intensity": 2, "raman_active": false, "kinetic_energy": "O 94%"}, {"frequency_cm-1": 504, "symmetry": "Ag", "relative_intensity": null, "raman_active": true, "kinetic_energy": "O 100%"}, {"frequency_cm-1": 525, "symmetry": "B3u (∥ a)", "relative_intensity": 10, "raman_active": false, "kinetic_energy": "O 81%"}, {"frequency_cm-1": 544, "symmetry": "B2u (∥ b)", "relative_intensity": 14, "raman_active": false, "kinetic_energy": "O 85%"}, {"frequency_cm-1": 556, "symmetry": "B3g", "relative_intensity": null, "raman_active": true, "kinetic_energy": "O 100%", "motion": "stretches Pt–O"}, {"frequency_cm-1": 569, "symmetry": "B2g", "relative_intensity": null, "raman_active": true, "kinetic_energy": "O 100%", "motion": "stretches Pt–O"}, {"frequency_cm-1": 602, "symmetry": "Au", "relative_intensity": null, "raman_active": false, "kinetic_energy": "O 91%", "motion": "stretches Pt–O"}, {"frequency_cm-1": 614, "symmetry": "B1u (∥ c)", "relative_intensity": 100, "raman_active": false, "kinetic_energy": "O 90%", "motion": "stretches Pt–O"}, {"frequency_cm-1": 622, "symmetry": "B3u (∥ a)", "relative_intensity": 65, "raman_active": false, "kinetic_energy": "O 95%", "motion": "stretches Pt–O"}, {"frequency_cm-1": 629, "symmetry": "B1g", "relative_intensity": null, "raman_active": true, "kinetic_energy": "O 100%", "motion": "stretches Pt–O"}, {"frequency_cm-1": 690, "symmetry": "B1g", "relative_intensity": null, "raman_active": true, "kinetic_energy": "O 100%", "motion": "stretches Pd–O and Pt–O"}, {"frequency_cm-1": 699, "symmetry": "B2u (∥ b)", "relative_intensity": 31, "raman_active": false, "kinetic_energy": "O 91%", "motion": "stretches Pd–O and Pt–O"}, {"frequency_cm-1": 724, "symmetry": "Ag", "relative_intensity": null, "raman_active": true, "kinetic_energy": "O 100%", "motion": "stretches Pd–O and Pt–O"}, {"frequency_cm-1": 730, "symmetry": "B3u (∥ a)", "relative_intensity": 8, "raman_active": false, "kinetic_energy": "O 90%", "motion": "stretches Pd–O and Pt–O"}]}, "ground_state": {"method": "r²SCAN", "program": "dft", "energy_above_hull_meV_per_atom": 0, "magnetic_order": "none"}, "notes_on_the_results": {"notes": ["The Born charges, as means over directions and each element's atoms, are 2.21 for Mg, 1.09 for Pd, 2.80 for Pt and −1.49 for O. A line's dipole needn't follow from the mean Born charges, since their principal values run from 1.89 to 2.87 for Mg, from −0.76 to 2.15 for Pd, from 0.39 to 4.98 for Pt and from −2.82 to −0.30 for O.", "The remaining notes are on the crystal's structure and ground state.", "In our tests on compounds of Rh, Ir, Pd, Pt or Au with oxygen or a halogen, so narrow a gap in r²SCAN was typically 45 to 65% narrower than HSE06's, which may itself be too wide."]}, "run_times": {"this_property": ["r²SCAN DFPT Γ-point phonons, permittivity and Born charges with their ground state (10 atoms, 240 k-points, further k-points of its own for the field's response): 43 s on 16 vCPUs (AMD EPYC)."]}}